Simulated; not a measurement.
{"formula": "Sr2TaN3", "space_group": "Cmc2_1", "property": "point defect", "of": {"defect": "Tb on Sr's site"}, "method": {"name": "HSE06 supercell at one k-point, with the atoms held where r²SCAN left them after a search in PBEsol, and corrected for its size, with the 4f electrons of Tb held in the core, as many as Tb³⁺ has", "program": "VASP 6.6.1, with our DFT code for the band gap and the permittivities, and pydefect 0.10.1 for the correction", "known_error": "This sort of defect wasn't checked systematically, but donors' levels deeper than 0.1 eV were 0.3 eV from measured ones on average, and anion vacancies' 0.5 eV; any level at which the 4f shell of Tb gains or loses an electron is missing, and so is any charge that needs one."}, "notes": ["Charges from +1 to −1 were calculated, in a supercell of 72 atoms whose images lie 11.2 Å apart. There, at one mean-value k-point, away from Γ, VASP relaxed ten defect structures with PBEsol, and then, with r²SCAN, the best at each charge that the defect held. A relaxation stops, often at its first step in the second functional, once it is predicted to gain under 4 meV more in the first or 8 meV in the second, and that gain is counted. One that runs out of steps may have up to 50 meV left. The size correction (after Kumagai and Oba) uses a static permittivity of 9.3 to 12.9 by axis.", "VASP then ran HSE06 on three of the defect's structures and on the perfect cell, with the atoms held. Those are the states that were stable in r²SCAN or might become so, and the hybrid hasn't tested any other charge. The valence-band top is the perfect cell's highest level, moved by r²SCAN's step from its k-point to the true top, and the gap of 3.3 eV is HSE06's by our DFT code. These values leave out spin–orbit coupling, which hardly changes the ground state's gap.", "Only the nearest neighbours are listed, so longer bonds may be left out.", "The remaining notes are on the crystal's structure and ground state.", "The gap in r²SCAN is typically 20 to 30% too narrow, by our tests."], "caution": "Some of these results are doubtful; see the notes after them.", "values": {"host_band_gap_eV": 3.29, "stable_charges": [1, 0], "further_charges_may_be_stable": true, "transition_levels": [{"charges": "+1/0", "above_valence_band_eV": null, "below_conduction_band_eV": null}]}, "structure": {"cell": {"a": 11.783, "b": 6.869, "c": 5.579}, "sites": [["Sr", "8b", 0.1612, 0.1703, 0], ["Ta", "4a", 0, 0.345, 0.4732], ["N", "4a", 0, 0.3933, 0.1271], ["N", "8b", 0.1366, 0.198, 0.5318]], "relaxed_in": "r²SCAN", "starting_structure": "a guess, made by putting other elements into another crystal's structure, and relaxing or resizing it with learned potentials"}, "ground_state": {"method": "r²SCAN", "program": "our DFT code", "energy_above_hull_meV_per_atom": 0, "magnetic_order": "none"}, "notes_on_the_results": {"notes": ["As the Fermi level rises through the gap, the defect's charge goes from +1 to 0. (+1/0) isn't settled: at a charge of 0, the search for a trapped electron found only one that has at most a quarter of its orbital on any one atom, and whose depth this method can't give. Such a carrier can still be a small polaron that one atom shares with its neighbours. By r²SCAN or r²SCAN+rVV10, with the self-interaction taken out, most that we examined had over two thirds of their orbital on seven atoms. It isn't known whether the defect can turn negative.", "Counting from the valence-band top, the study from r²SCAN's energies, in the same gap, has (+1/0) not settled.", "At a charge of +1, it has 5 N at 2.32 to 2.89 Å, where Sr had 5 N at 2.54 to 2.99 Å.", "The 4f electrons of Tb are held in the core, so any band edge, level or trapping that they would bring is left out. At a charge of −1 the extra electrons spread widely from each of the search's usual starting structures that settled in PBEsol, whose conduction band lies too low. So four distorted starting structures were relaxed again at a k-point where that band lies 0.42 eV higher. The lowest structure that kept those electrons localised wasn't the best at that charge back at the usual k-point. A DX centre isn't ruled out.", "These further numbers aren't settled. By HSE06's own states, at +1, 0 and −1, (+1/0) lies 0.03 eV inside the conduction band. The energy of an electron in a wide orbital depends on the cell. At its one k-point, the perfect crystal's lowest empty level lies 0.35 eV above the conduction-band bottom, and the electron gains up to 0.10 eV by exchange with itself.", "HSE06 often makes so wide a gap too narrow, by a few tenths of an eV or, in the widest, by over 2 eV, so levels may lie further from one edge or both than is given, and one just inside the true gap may be missed."]}, "run_times": {"this_property": ["Our DFT code, r²SCAN single point (12 atoms, 48 k-points): 14 s on 4 vCPUs (Intel Xeon).", "Our DFT code, HSE06 single point (12 atoms, 48 k-points): 53 s on 16 vCPUs (Intel Xeon).", "Our DFT code, r²SCAN single point with band energies (12 atoms, 90 k-points, bands at 4 k-points): 20 s on 4 vCPUs (Intel Xeon).", "Our DFT code, r²SCAN DFPT Γ-point phonons, permittivity and Born charges with their ground state (12 atoms, 72 k-points, further k-points of its own for the field's response): 28 s on 16 vCPUs (AMD EPYC).", "pydefect, finite-size charge corrections, 20 runs: 2 to 4 s each on 4 vCPUs, summing to 50 s.", "Its runs, timed or not, include those on the perfect crystal, and the semilocal search for the defect's structures."]}}